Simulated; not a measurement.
{"film": "amorphous Ga₂O₃", "defect": "two H in an oxygen vacancy", "series": "Pairs of H in oxygen vacancies in amorphous Ga₂O₃, from site to site", "method": "Plane-wave PAW DFT in our DFT code, at the one k-point (¼, ¼, ¼) and at the film's own fixed lattice. r²SCAN found the structures, with the middle of a smooth cutoff at 330 eV in the searches and then at 540 eV. HSE06, DD-PBE0 and HISS are single points at those structures, at 510 eV. DD-PBE0 has 1/ε∞ = 0.307 of exact exchange, by the film's calculated ε∞, and HISS is a double range-separated hybrid. An even number of electrons was relaxed without spin, and then tested for a lower magnetic state in r²SCAN, but in the hybrids only at saddles with a narrow gap. \"HSE06, relaxed\" is no single point, but has each structure converged again in HSE06. At each charge DFT relaxed starting structures about the site, and for a full shell that stayed there a learned potential proposed more. The lowest form at the site was taken, which needn't be the lowest in the cell. Where hops were searched, it then settled, step by step, into any lower minimum that it reaches with its electrons kept, either over less than 0.2 eV or, if that minimum is no hop away, by a way no higher than its lowest hop. Values are for the settled form unless they say otherwise. At charge 0 only forms with both H on metals were searched, and others may lie lower. At +2, which was searched less widely, the pair is H₂, or one H on metal with a hydroxyl near it. A formation energy has the Fermi level at the conduction edge, counts O from ½O₂ and H from ½H₂ at rest, and has Kumagai and Oba's correction for a charge's images. A level (q/q′) is the Fermi level at which those charges tie. Levels are counted from the same method's conduction edge in the perfect cell, with its atoms at rest, so a negative one is in the gap and a positive one in the band. That edge is at Γ, from a 2×2×2 mesh. Electrons that spread over more than a quarter of the atoms are the band's, and give no value. Atoms' shares and charges, lengths and harmonic wavenumbers are r²SCAN's. A free energy adds the ideal gas and three modes for each atom that comes or goes, and no other change in the film's vibrations or edges. To see whether the glass itself had relaxed, each full shell's form was undone, with any missing O put back in the best of up to 25 holes. A form one hop away wasn't, and may include such a gain. It's the end of one of the lowest few hops, and others may end lower. In, Ga and Zn count as bonded to O within 2.65, 2.35 and 2.5 Å, and to H within 2.45, 2.2 and 2.25. A bond to O is broken or made if it passes that by 0.15 Å on both sides. Coordinates are in Å from the O, the vacant site, the H or the middle of two H.", "film's_making": "The film is modelled by 8 cubic, periodic and stoichiometric cells of 180 atoms, with no surface and no hydrogen of their own. A learned potential cooled each from a melt, at 10 K/ps from 1,900 to 700 K, at no pressure. r²SCAN relaxed the cells to zero pressure, though a cube keeps a shear stress of about 1 GPa, and aged them: it put a vacancy (neutral, and +2) or a proton at each O, or a hydride beside each metal atom, relaxed, undid that and relaxed again, and kept any form that was over 0.04 eV lower with no O–O or metal–metal bond. A wider search can still find lower ones. A sputtered or ALD film isn't made so, and its structure may differ.", "known_errors": "At 34 sites r²SCAN's search was repeated with twice the effort and another seed. Of their 60 forms, 49 kept their energy within 0.05 eV. Seven came out lower, by up to 0.4 eV (about 30% of r²SCAN's gap), and four higher, by up to 0.75. Forms in five compositions were relaxed again in cells eight times as large, in r²SCAN at the lower cutoff and with no new search. Some bare vacancies then gave their electrons to the band, and fell by 0.4 to 1.5 eV (30% of r²SCAN's gap or more), so the small cell can hold forms that a film wouldn't. They were all three neutral ones whose filled level lay within 0.3 eV of the conduction edge, three of 13 from there to 0.7, and seven of nine at +1 within 0.6, but none of 13 deeper forms. With electrons kept at the defect, 39 levels moved by 0.05 eV (root mean square; 4% of that gap), and 81 formation energies by 0.06, but 20 others, in which more than five atoms move over 0.5 Å, by 0.18 (15%). At the same structures, 16 r²SCAN levels differed in VASP by 0.04 eV, and 40 formation energies by 0.07 (root mean squares; 3 and 5% of the gap). From each method's conduction edge, 29 levels lay on average 0.57 eV higher in r²SCAN than in the RPA with G₀W₀'s edge, and 0.40 higher in HSE06 (19 and 14% of G₀W₀'s gap). DD-PBE0's and HISS's differed from the RPA's by 2 and 5% of it (root mean squares), though their gaps are 17% wider.", "lab_check": "We found no measured thermodynamic level or formation energy of this defect in an amorphous film, so those and their trends with composition are unchecked. HSE06's gap of amorphous InGaZnO₄ is 21% under measured ones, and DD-PBE0's and HISS's are 8 to 9% over.", "cell": {"atoms": "Ga72 O108", "side_Å": 12.91, "film's_density_g/cm³": 5.26}, "site": "cell 6, site 126 (Ga3), an O that was chosen at random, apart from its cell's others", "that_O_in_the_perfect_film": {"its_metals_(and_how_many_O_each_has)": "Ga at 1.79 Å (4 O), Ga at 1.86 Å (5 O), Ga at 1.98 Å (5 O)", "Bader_charge_e": -1.33, "electron's_potential_energy_over_the_mean_at_O_eV": 0.13}, "cell's_gap_eV": {"r²SCAN": 2.29, "HSE06": 3.44, "DD-PBE0": 4.73, "HISS": 4.48, "HSE06, relaxed": 3.45}, "calculated_static_permittivity_in_the_correction": 11.1, "charges": [{"charge": "+2", "starting_structures": "31", "hydrogen_is": "one H on metal and a hydroxyl", "hydrogen": [{"nearest_O_Å": 2.275, "its_metals": "Ga at 1.60 Å (3 O), Ga at 1.74 Å (4 O)", "other_H_Å": 3.614, "Bader_charge_e": -0.47}, {"nearest_O_Å": 0.976, "next_O_Å": 2.21, "between_those_O_Å": 3.17, "nearest_O's_metals": "Ga at 1.88 Å (4 O), Ga at 1.92 Å (4 O)", "other_H_Å": 3.614, "Bader_charge_e": 0.63}], "from_the_chosen_site_Å": 1.63, "film's_change": {"furthest_move": "O by 0.50 Å"}, "atoms_within_3.5_Å_xyz": "Ga 1.11 0.05 0.37; O 0.57 1.28 -1.00; O 0.65 -1.32 -1.00; H 0.37 -1.25 1.25; H -0.37 1.25 -1.25; O 0.49 1.38 1.62; O -2.76 0.20 0.65; Ga -0.46 -2.78 -0.67; O 2.97 -0.16 0.41; Ga 0.83 -0.92 -2.83; Ga 0.00 -1.69 2.75; O -2.16 -2.45 -0.03; Ga -0.32 3.04 1.22; O -1.02 -0.78 -3.25; O -2.38 1.40 -2.14", "H's_wavenumbers_cm⁻¹": [3552, 1966, 1074, 938, 594, 579], "formation_energy_eV": {"r²SCAN": 4.33, "HSE06": 4.73, "DD-PBE0": 5.87, "HISS": 5.78, "HSE06, relaxed": 4.85}, "of_which_the_images'_correction_in_r²SCAN_eV": 0.53, "to_add_for_a_free_energy_eV": {"for its O, against 0.2 bar of O₂": {"100 °C": -0.41}, "for its H, against 0.05 bar of H₂": {"100 °C": 0.77}, "note": "Those two gases can't be in equilibrium together. In H₂, water sets a far lower potential for O, which wasn't calculated."}}, {"charge": "+1", "starting_structures": "2, of which 1 trapped their charge elsewhere in the film and 1 gave electrons to the conduction band", "no_form": "r²SCAN found none here, and the hybrids weren't tried."}, {"charge": "0", "starting_structures": "35", "hydrogen_is": "two H on metals", "hydrogen": [{"nearest_O_Å": 2.202, "its_metals": "Ga at 1.61 Å (3 O), Ga at 1.74 Å (4 O)", "other_H_Å": 2.179, "Bader_charge_e": -0.49}, {"nearest_O_Å": 2.395, "its_metals": "Ga at 1.62 Å (4 O), Ga at 1.78 Å (3 O)", "other_H_Å": 2.179, "Bader_charge_e": -0.45}], "from_the_chosen_site_Å": 0.57, "film's_change": {"furthest_move": "O by 0.34 Å"}, "atoms_within_3.5_Å_xyz": "H -0.95 -0.45 -0.28; H 0.95 0.45 0.28; Ga -0.40 -0.23 1.22; Ga 0.89 1.51 -0.95; O 0.37 0.00 -2.27; Ga -0.89 -1.27 -1.81; O 0.15 -1.93 1.68; O 0.15 1.08 2.44; O -2.34 -0.14 1.62; O 0.04 2.86 0.29; O 0.15 -2.68 -1.17; O -2.73 -1.05 -1.43; O 2.82 1.44 -0.99; Ga -3.36 -0.09 0.08; Ga -0.39 -3.41 0.57", "H's_wavenumbers_cm⁻¹": [2041, 1705, 1146, 990, 789, 599], "formation_energy_eV": {"r²SCAN": 4.38, "HSE06": 4.32, "DD-PBE0": 4.38, "HISS": 4.6, "HSE06, relaxed": 4.34}, "to_add_for_a_free_energy_eV": {"for its O, against 0.2 bar of O₂": {"100 °C": -0.41}, "for its H, against 0.05 bar of H₂": {"100 °C": 0.68, "250 °C": 0.93}, "note": "Those two gases can't be in equilibrium together. In H₂, water sets a far lower potential for O, which wasn't calculated."}}], "level_(+2/0)_from_the_conduction_edge_eV": {"r²SCAN": 0.03, "HSE06": -0.21, "DD-PBE0": -0.75, "HISS": -0.59, "HSE06, relaxed": -0.25}, "stable_charge_at_the_conduction_edge,_before_any_hop": {"r²SCAN": "+2", "HSE06": "0", "DD-PBE0": "0", "HISS": "0", "HSE06, relaxed": "0"}, "those_methods_agree_on_it": false, "formation_energy_of_this_site's_vacancy_with_no_H,_before_any_settling_elsewhere,_by_charge_eV": {"+2": {"r²SCAN": 5.92, "HSE06": 6.21, "DD-PBE0": 7.34, "HISS": 7.25, "HSE06, relaxed": 6.35}, "0": {"r²SCAN": 3.66, "HSE06": 3.52, "DD-PBE0": 3.65, "HISS": 3.96, "HSE06, relaxed": 3.54}}, "energy_of_filling_it_from_H₂,_for_each_H,_with_electrons_at_the_conduction_edge_eV": {"from charge 0 to 0": {"r²SCAN": 0.36, "HSE06": 0.4, "DD-PBE0": 0.36, "HISS": 0.32, "HSE06, relaxed": 0.4}, "from charge +2 to 0": {"r²SCAN": -0.77, "HSE06": -0.95, "DD-PBE0": -1.48, "HISS": -1.33, "HSE06, relaxed": -1.0}}, "repeats": [{"method": "Exact exchange with RPA correlation in our DFT code, on r²SCAN's orbitals, with a screening cutoff of 200 eV and at the same k-point and structures. The program warns of so coarse a mesh, but in one InGaZnO₄ cell a 2×2×2 one moved a level and two barriers by under 0.01 eV (about 1% of a barrier). The gap and the edge are G₀W₀'s, on r²SCAN, with a 2×2×2 mesh and a screening cutoff of 100 eV, and the images' correction is r²SCAN's.", "cell's_gap_eV": 4.06, "level_(+2/0)_from_the_conduction_edge_eV": -0.77}], "note_on_the_runs": "A run of rough relaxations has up to four, with the time of all and the steps of the longest.", "run_times": ["rough r²SCAN relaxations of a search, in our DFT code, 22 runs (180 to 181 atoms): 58 to 559 s each on 8 vCPUs (AMD EPYC, Intel Xeon).", "relaxations with a learned potential, and not DFT, 2 runs (181 atoms): 6 to 7 s each on one shared H100.", "r²SCAN relaxation and single point, in our DFT code, 3 runs (180 to 181 atoms): 245 to 344 s each on 8 vCPUs (AMD EPYC).", "single points in HSE06, DD-PBE0, HISS, with the search for lower states, in our DFT code, 3 runs (180 to 181 atoms): 35 to 54 s each on one H200.", "HSE06 relaxation and single point, in our DFT code, 3 runs (180 to 181 atoms): 19 to 27 s each on one H200.", "r²SCAN force constants by finite differences, in our DFT code, 3 runs (180 to 181 atoms): 267 to 798 s each on 8 vCPUs (AMD EPYC).", "the molecule O₂ in each method, in our DFT code (2 atoms): 46 s on one H200.", "the molecule H₂ in each method, in our DFT code (2 atoms): 47 s on one H200.", "single point with r²SCAN, then GW, in our DFT code (180 atoms): 35 s on one H200.", "single point with r²SCAN, then the RPA, in our DFT code, 2 runs (181 atoms): 81 to 85 s each on one H200.", "single points in r²SCAN, HSE06, DD-PBE0, HISS, with the search for lower states, in our DFT code (180 atoms): 147 s on one H200.", "single points in HSE06, with the search for lower states, in our DFT code (180 atoms): 38 s on one H200."]}